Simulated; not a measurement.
{"formula": "Sr2Ag3Zn4Al", "space_group": "P-4m2", "property": "Bader charges", "method": {"name": "r²SCAN, with Bader's analysis of the density", "program": "our DFT code", "known_error": "In our tests on over 100 crystals, our DFT code's and VASP's mean charges of an element differed by 0.01 e in the median, and by about 0.3 e at most, in perchlorates, where our DFT code's match a calculation with all the electrons."}, "notes": ["Sites are numbered by element in the order of the structure's list, and are given only where an element's atoms differ by 0.05 e or more.", "A Bader charge is not an oxidation state: in a salt it's usually smaller, and in an alloy it also counts how the atoms share the space.", "Our own script averages the atoms' charges, and gives any maximum of the density on a bond between two like atoms of a non-metal or metalloid to those atoms.", "Electrons between the atoms, as in an electride, count as an atom's unless the density has a maximum there."], "values": {"mean_charges_e": {"Sr": 1.4, "Ag": -0.73, "Zn": -0.27, "Al": 0.49}, "charges_of_unlike_sites_e": {"Ag1": -0.62, "Ag2": -0.78, "Zn1": 0.02, "Zn2": 0.0, "Zn3": -0.56}, "mean_basin_volumes_Å3": {"Sr": 19.7, "Ag": 25.4, "Zn": 20.2, "Al": 17.9}}, "structure": {"cell": {"a": 4.375, "c": 11.192}, "sites": [["Sr", "2g", 0, 0.5, 0.2483], ["Ag", "1a", 0, 0, 0], ["Ag", "2g", 0, 0.5, 0.6331], ["Zn", "1c", 0.5, 0.5, 0.5], ["Zn", "1d", 0, 0, 0.5], ["Zn", "2g", 0, 0.5, 0.8693], ["Al", "1b", 0.5, 0.5, 0]], "relaxed_in": "r²SCAN", "starting_structure": "a calculated one from the Alexandria database"}, "ground_state": {"method": "r²SCAN", "program": "our DFT code", "energy_above_hull_meV_per_atom": 56, "magnetic_order": "none"}, "run_times": {"this_property": ["Our DFT code, r²SCAN single point with Bader charges (10 atoms, 384 k-points): 34 s on 4 vCPUs (AMD EPYC)."]}}